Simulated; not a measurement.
{"formula": "RbSc(SeO3)2", "space_group": "P6_3mc", "property": "the band gap in LAK, TASK, mTASK or HLE17, semilocal stand-ins for a hybrid", "method": {"name": "a meta-GGA made for gaps, starting from the crystal as relaxed in r²SCAN", "program": "VASP 6.6.1", "settings": {"functional": "HLE17"}, "run_in": "HLE17", "in_general": "Each meta-GGA is self-consistent on the ground state's structure and magnetic order, without spin–orbit coupling. Against measured gaps, our mean signed errors for s–p semiconductors and for insulators over 4.5 eV were: TASK +0.1 and −0.5 eV, mTASK +0.4 and +0.5, LAK −0.2 and −2.4, HLE17 −0.3 and −1.7, and r²SCAN −0.6 and −2.5. All were low for oxides with empty d shells, and TASK averaged −0.7 in oxides and fluorides. VASP gives the levels, and our own scripts find the band edges. Any check in GPAW calls Libxc through a wrapper of our own for LAK and HLE17, and makes some of its PAW files afresh.", "caveats": ["HLE17's authors scaled its exchange and correlation empirically, partly to match semiconductors' measured band gaps, and this crystal may have been among those used."]}, "values": {"band_gap_in_HLE17_in_eV": 4.55, "excess_of_the_least_direct_gap_over_the_band_gap_in_HLE17_in_eV": 0}, "structure": {"cell": {"a": 5.622, "c": 12.263}, "sites": [["Rb", "2b", "1/3", "2/3", 0], ["Sc", "2b", "1/3", "2/3", 0.3092], ["Se", "2a", 0, 0, 0.3441], ["Se", "2b", "1/3", "2/3", 0.6527], ["O", "6c", 0.1559, 0.8441, 0.4084], ["O", "6c", 0.4904, 0.5096, 0.7119]], "relaxed_in": "r²SCAN", "starting_structure": "a measured one from the Crystallography Open Database"}, "notes_on_the_results": {"notes": ["Band gap in HLE17, by VASP, on the structure that r²SCAN gave: 4.55 eV, direct, at Γ.", "Band gap in r²SCAN itself, by our DFT code in the ground state: 4.72 eV, indirect, from a point near k = (0.12, 0, 0) to Γ. Here k is in the reciprocal axes of the conventional cell."]}, "run_times": {"this_calculation": ["VASP, HLE17 ground state and band-edge search (20 atoms, 32 k-points): 5.5 min on 16 vCPUs (Intel Xeon)."]}}